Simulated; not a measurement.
{"material": "amorphous Ge₅₀Si₁₁Sn₉S₃₀", "nominal_atomic_percent": {"Ge": 50.0, "S": 30.0, "Si": 11.0, "Sn": 9.0}, "how_its_cells_were_made": "A learned potential (a NEP) cooled 6 melts of about 100 atoms (starting temperature 1200 K) at 0.7 K/ps, under 0.3 GPa, and another, PET-MAD, annealed them. VASP, in r²SCAN+rVV10 without spin, then relaxed each glass's atoms and volume at 0 K. The melts were cooled under a load, which was chosen to bring six trial glasses near their measured densities. So fast a quench leaves more disorder than a real glass has, and the composition may really crystallise or unmix.", "cell": "Number 3 of 6. One cell's values scatter about the glass's.", "atoms_in_the_cell": {"Ge": 50, "S": 30, "Si": 11, "Sn": 9}, "structure": {"method": "A learned potential's quench, last relaxed in r²SCAN+rVV10 by our DFT code.", "cubic_cell_side_angstrom": 13.361, "positions_angstrom": {"Ge": [[3.43, 3.74, 3.07], [5.38, 9.03, 8.08], [9.87, 5.81, 9.26], [8.73, 10.05, 11.55], [12.53, 3.73, 11.76], [11.56, 0.13, 12.92], [9.99, 3.08, 2.25], [7.62, 7.88, 11.85], [10.79, 1.72, 9.49], [2.69, 3.2, 10.02], [6.24, 6.78, 7.7], [9.85, 7.05, 2.07], [5.91, 3.89, 3.1], [6.47, 11.13, 8.46], [8.27, 11.42, 0.12], [1.36, 1.13, 9.79], [4.9, 12.98, 8.94], [8.81, 0.23, 10.02], [5.64, 1.52, 12.22], [0.66, 10.95, 8.13], [12.18, 1.62, 1.41], [2.1, 10.58, 10.13], [7.62, 6.65, 9.76], [10.37, 3.9, 10.7], [6.01, 11.06, 1.08], [4.32, 5.12, 7.24], [4.78, 12.99, 0.19], [6.7, 4.69, 10.87], [4.81, 7.45, 2.29], [8.54, 4.06, 12.34], [6.45, 1.13, 9.92], [12.63, 1.35, 11.07], [9.13, 0.2, 12.53], [2.87, 6.2, 3.32], [2.97, 12.82, 10.43], [8.71, 11.18, 9.35], [8.34, 6.22, 0.28], [6.02, 4.21, 5.53], [6.89, 1.72, 2.35], [5.06, 5.45, 12.5], [6.19, 5.63, 1.35], [1.3, 1.12, 1.17], [1.98, 9.08, 0.39], [4.46, 9.18, 0.58], [3.8, 3.31, 12.23], [7.74, 2.0, 0.04], [5.14, 7.93, 12.02], [3.92, 8.82, 10.05], [2.44, 12.8, 12.92], [1.01, 10.79, 12.33]], "S": [[1.88, 0.38, 3.34], [6.45, 2.06, 6.17], [3.81, 10.0, 6.71], [0.71, 6.88, 2.99], [12.94, 7.89, 10.61], [13.33, 5.3, 8.27], [2.87, 6.95, 9.43], [2.88, 6.88, 5.49], [10.98, 5.13, 2.68], [9.34, 4.6, 7.39], [11.97, 1.66, 7.23], [1.86, 6.92, 12.97], [5.66, 8.44, 4.17], [12.09, 11.81, 8.84], [11.49, 7.89, 0.69], [0.05, 3.21, 3.89], [10.16, 11.26, 5.79], [2.47, 3.2, 0.94], [11.24, 7.45, 5.56], [2.52, 10.03, 3.75], [2.15, 2.35, 6.46], [12.71, 10.2, 3.05], [0.39, 9.21, 6.79], [1.32, 12.54, 6.62], [10.05, 2.53, 4.49], [9.52, 10.66, 1.93], [4.79, 0.83, 2.18], [7.87, 13.36, 3.47], [10.96, 10.03, 11.32], [6.77, 11.9, 6.33]], "Si": [[10.59, 10.65, 7.75], [0.69, 1.04, 7.48], [1.04, 8.95, 2.6], [1.88, 2.3, 4.3], [11.44, 9.92, 1.32], [1.35, 6.72, 10.9], [3.72, 8.76, 5.02], [11.76, 8.58, 7.27], [12.02, 6.93, 8.91], [0.74, 4.61, 10.24], [12.04, 11.14, 12.81]], "Sn": [[4.57, 0.16, 6.22], [7.97, 6.1, 5.75], [5.43, 3.37, 8.96], [9.2, 8.56, 4.46], [12.12, 0.86, 4.14], [5.55, 11.99, 3.63], [13.09, 4.44, 1.01], [8.67, 0.36, 6.05], [11.6, 4.29, 5.98]]}}, "density": {"method": "The volume that VASP's r²SCAN+rVV10 gave after the learned potential's quench.", "known_error": "It was about 4% under the measured density in 32 chalcogenide glasses and films.", "g_per_cm3": 4.16}, "thermal_conductivity": {"method": "Calculated by the harmonic theory of Allen and Feldman, in r²SCAN+rVV10 without spin, by our plane-wave PAW DFT code. That relaxed the cell's atoms again at its volume, to 0.003 eV/Å, and found its force constants by perturbation theory, at 300 eV and Γ. They were interpolated to 4×4×4 wavevectors. The long-ranged forces of the Born charges are left out in this cell, and the levels there are smeared by 0.05 eV. A mode's diffusivity sums its couplings to the others by the heat flux, and we gave that sum's delta function a Gaussian's standard deviation of 0.62 meV, which is four spacings of the lower half of the modes. The modes have Bose–Einstein statistics, and the structure is frozen at every temperature. Anharmonicity, the long free paths of sound waves, any electrons' heat and a film's interfaces are left out.", "known_error": "It usually reads low, and it failed its check on changes. For about 35 chalcogenide glasses and films at room temperature, it gave a median of about 0.75 of the measured value, and 0.6 to 1.15 for eight in ten. Most bulk selenides read about 0.7, as did Ge₂Sb₂Te₅, the best-measured film, while one laboratory's films and two Te-rich glasses mostly read high. It followed the changes among bulk Ge–Ga–Se glasses, but among like tellurides it did worse than assuming none. Other temperatures are unchecked, and many such glasses soften or crystallise below 600 K.", "at_300_k_w_per_m_k": 0.283, "along_x_y_and_z_at_300_k_w_per_m_k": [0.3, 0.291, 0.258], "by_temperature_w_per_m_k": {"100 K": 0.232, "150 K": 0.26, "200 K": 0.273, "250 K": 0.279, "300 K": 0.283, "400 K": 0.287, "500 K": 0.289, "600 K": 0.29}, "notes_on_the_results": {"cautions": ["Its response to a field was very uneven, or off by over 10% by the program's estimate, so it was run again without the field."]}}, "run_times": ["r²SCAN+rVV10 relaxation, perturbation theory with a field and Allen–Feldman sums in our DFT code (100 atoms): 746 s on 16 vCPUs (Intel Xeon).", "r²SCAN+rVV10 relaxation, perturbation theory and Allen–Feldman sums in our DFT code (100 atoms): 584 s on 16 vCPUs (AMD EPYC)."]}